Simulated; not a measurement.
{"formula": "Ba6Bi2AsN", "space_group": "P2_1/c", "property": "band gap", "method": {"name": "HSE06, without phonons or spin–orbit coupling, but for the values that name the coupling", "program": "dft", "known_error": "In our tests on 150 semiconductors to which it gave 1 to 4 eV, HSE06 missed the measured gap by 0.3 eV on average, and was up to about 1 eV too narrow in ionic ones."}, "notes": ["The change that spin–orbit coupling makes to the gap is from HSE06 made self-consistent with it.", "In our tests on 16 gaps under 4 eV, HSE06 with the coupling was 0.2 eV narrower than measured on average, and it can be 1 eV narrower in an ionic crystal."], "values": {"band_gap_eV": 1.12, "gap_type": "direct", "valence_top_at": "Γ", "conduction_bottom_at": "Γ", "least_direct_gap_eV": 1.12, "band_gap_with_spin_orbit_eV": 1.02, "least_direct_gap_with_spin_orbit_eV": 1.02}, "structure": {"cell": {"a": 8.05, "b": 8.342, "c": 14.088, "beta": 124.58}, "sites": [["Ba", "4e", 0.188, 0.024, 0.2671], ["Ba", "4e", 0.2586, 0.6859, 0.0412], ["Ba", "4e", 0.3601, 0.2175, 0.0433], ["Bi", "4e", 0.2657, 0.0538, 0.7505], ["As", "2a", 0, 0, 0], ["N", "2d", 0.5, 0, 0.5]], "relaxed_in": "r²SCAN+rVV10", "starting_structure": "a calculated one from the Alexandria database"}, "ground_state": {"method": "r²SCAN+rVV10", "program": "dft", "energy_above_hull_meV_per_atom": 80, "band_gap_eV": 0.85, "band_gap_with_spin_orbit_eV": 0.85, "magnetic_order": "none"}, "notes_on_the_results": {"notes": ["The coupling changes the ground state's gap by at most a third, and on average narrows its direct gaps by under a third of the least one, so the bands are taken not to be inverted by it."]}, "run_times": {"this_property": ["HSE06 single point with band energies, 2 runs (20 atoms, bands at 6 k-points): 35 s (12 k-points) and 39 s (18 k-points) on 32 vCPUs (AMD EPYC).", "HSE06 single point with band energies (20 atoms, 4 k-points, bands at 5 k-points): 26 s on 16 vCPUs (AMD EPYC).", "HSE06+SOC single point (20 atoms, 12 k-points): 2.0 min on 32 vCPUs (AMD EPYC).", "Together these used 1.8 vCPU-hours."]}}